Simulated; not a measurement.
{"formula": "Co4Pt3", "space_group": "I4/mmm", "property": "a calculation that gave no result", "of": {"calculation": "harmonic phonons", "settings": {"functional": "r2SCAN", "listed": true}}, "method": {"name": "harmonic phonons, for the crystal as relaxed in r²SCAN", "program": "dft"}, "notes": ["The remaining notes are on the crystal's structure and ground state.", "r²SCAN puts the magnetic metals Cr, Fe and Co too low in energy beside many of their compounds, so one that has been made can seem unstable, most of all where that element is among its competing phases.", "r²SCAN can give a metal moments that are too large, or that the real one lacks, and can choose the wrong order."], "caution": "Some of these results are doubtful; see the notes after them.", "structure": {"cell": {"a": 2.675, "c": 25.184}, "sites": [["Co", "4e", 0, 0, 0.1354], ["Co", "4e", 0, 0, 0.4263], ["Pt", "2a", 0, 0, 0], ["Pt", "4e", 0, 0, 0.2924]], "relaxed_in": "r²SCAN", "starting_structure": "a calculated one from the Alexandria database"}, "ground_state": {"method": "r²SCAN", "program": "dft", "energy_above_hull_meV_per_atom": 71, "magnetic_order": "ferromagnetic"}, "notes_on_the_results": {"notes": ["Those differ slightly, which adds to the error of any difference between the runs, and can by itself fail a check.", "No spectrum is given, since one of its calculations didn't finish."]}, "run_times": {"this_calculation": ["r²SCAN single point (7 atoms, 1,568 k-points, spin-polarised): 83 s on 4 vCPUs (Intel Xeon).", "r²SCAN single point, 20 runs (spin-polarised): from 61 s (7 atoms, 1,568 k-points) to 9.7 min (14 atoms, 784 k-points) on 16 vCPUs, summing to 97 min.", "r²SCAN single point, 4 runs (28 atoms, 392 k-points, spin-polarised): 1.7 to 3.4 h each on 16 vCPUs, summing to 11 h.", "r²SCAN single point, unfinished (28 atoms, 392 k-points, spin-polarised): 5.0 h on 16 vCPUs (Intel Xeon).", "Together these used 278 vCPU-hours."]}}